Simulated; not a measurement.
{"formula": "LiV2O5", "space_group": "Pmn2_1", "property": "band gap and magnetic moments under pressure", "method": {"name": "r²SCAN+U (U = 1 eV on V), from cells of slightly less and more volume with the shape and atoms relaxed, at 0 K", "program": "dft", "known_error": "In our tests of r²SCAN on nine mostly stiff crystals without moments, the gap's dE/d ln V was on average 1.0 eV from the measured one and its dE/dP 7 meV per GPa, though a soft crystal's error per GPa can be many times that, and those tests say nothing of a magnet's slopes."}, "notes": ["The remaining notes are on the crystal's structure and ground state.", "r²SCAN+U can choose the wrong magnetic order, or give one to a crystal that really has none.", "A U can give moments to a compound with one d electron that really has none, as it does the metal SrVO₃, and VO₂, whose ions really pair."], "caution": "The crystal's structure or ground state is in some doubt; see the notes after the results.", "structure": {"cell": {"a": 3.522, "b": 4.712, "c": 11.373}, "sites": [["Li", "2a", 0, 0.1918, 0], ["V", "2a", 0, 0.3599, 0.4009], ["V", "2a", 0, 0.416, 0.7009], ["O", "2a", 0, 0.0205, 0.4277], ["O", "2a", 0, 0.0791, 0.6944], ["O", "2a", 0, 0.4593, 0.2311], ["O", "2a", 0, 0.4949, 0.8761], ["O", "2a", 0, 0.5257, 0.5536]], "relaxed_in": "r²SCAN+U (U = 1 eV on V)", "starting_structure": "a calculated one from the Materials Project"}, "values": {"gap_slope_with_pressure_meV_per_GPa": -34.2, "gap_slope_with_log_volume_eV": 1.57, "least_direct_gap_slope_with_log_volume_eV": 1.58, "log_moment_slope_with_log_volume": 0.04, "hydrostatic_bulk_modulus_GPa": 45.7}, "ground_state": {"method": "r²SCAN+U", "program": "dft", "energy_above_hull_meV_per_atom": 52, "band_gap_eV": 1.34, "magnetic_order": "antiferromagnetic"}, "notes_on_the_results": {"notes": ["With 2% less and more volume (steps of 0.02 in ln V), and the shape and atoms relaxed, in the same magnetic order, the pressure changes by +0.97 and −0.86 GPa, which is a bulk modulus of 45.7 GPa. Each 1% of volume changes a by 0.00%, b by 0.85% and c by 0.15%.", "The r²SCAN+U gap changes by −31 meV when squeezed and by +31 meV when stretched, so dE/d ln V is 1.57 eV and dE/dP is −34.2 meV per GPa.", "The least direct gap changes by −31 meV when squeezed and by +32 meV when stretched, so its dE/d ln V is 1.58 eV and its dE/dP is −34.5 meV per GPa.", "The integral of the spin density's size, which is 0.16 μB per atom, changes by −0.07% when squeezed and by +0.07% when stretched, so d ln m/d ln V is 0.04.", "The remaining notes are on the crystal's structure and ground state.", "The crystal lies 52 meV per atom above another structure of this formula, one from the Materials Project in space group Pnma."]}, "run_times": {"this_property": ["r²SCAN+U relaxation in a fixed cell, 7 runs (32 atoms, 96 k-points, spin-polarised): from 32 s (2 steps) to 4.0 min (7 steps) on 16 vCPUs, summing to 13 min.", "r²SCAN+U single point with band energies, 3 runs (32 atoms, 96 k-points, spin-polarised): from 25 s (bands at 37 k-points) to 36 s (bands at 35 k-points) on 16 vCPUs (AMD EPYC), summing to 88 s.", "Together these used 3.8 vCPU-hours."]}}